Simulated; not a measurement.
{"formula": "Ba2CuSn2F14", "space_group": "C2/c", "property": "electric field gradients and quadrupole couplings", "method": {"name": "r²SCAN+U (U = 3 eV on Cu)", "program": "dft", "known_error": "In our tests on 74 crystals, none a known magnet or with a U, 83 quadrupole couplings lay typically 10% from the measured ones, but small ones can be far off, and in four salts with nearly degenerate d orbitals Fe's Mössbauer splittings were mostly 1.6 to 3 times too large."}, "notes": ["The gradients are for atoms at rest. Vzz is the tensor's principal value of largest size. A coupling is the size of eQVzz/h, for the isotope's tabulated quadrupole moment Q (Stone, IAEA, INDC(NDS)-0833, 2021). A site's number counts its element's sites in the structure's order.", "Spin–orbit coupling is left out, which can move the gradients at and beside Sn. In our tests it moved some heavy elements' by next to nothing, and Bi's in Bi₂Se₃ by over half.", "The gradients are those of the magnetic state, whose order, uneven filling of the orbitals or slight distortion can give a site a gradient or an asymmetry that the structure's symmetry forbids. Where it makes a site's atoms differ, the largest is given. An NQR line leaves out the hyperfine field of that order, which would split it.", "The remaining notes are on the crystal's structure and ground state.", "In our tests on five chlorides and bromides, the gap in r²SCAN with a U was up to 1.5 eV too narrow. We have tested no fluoride, whose gap may be several eV too narrow.", "r²SCAN+U can choose the wrong magnetic order, or give one to a crystal that really has none."], "caution": "Some of these results are doubtful; see the notes after them.", "structure": {"cell": {"a": 14.222, "b": 5.304, "c": 15.369, "beta": 92.8}, "sites": [["Ba", "8f", 0.1837, 0.4351, 0.1233], ["Cu", "4a", 0, 0, 0], ["Sn", "8f", 0.1173, 0.479, 0.3723], ["F", "8f", 0.0115, 0.437, 0.661], ["F", "8f", 0.0614, 0.0796, 0.103], ["F", "8f", 0.0797, 0.3189, 0.4844], ["F", "8f", 0.1345, 0.1825, 0.301], ["F", "8f", 0.1319, 0.2085, 0.9446], ["F", "8f", 0.1794, 0.3303, 0.7794], ["F", "8f", 0.2521, 0.0825, 0.5783]], "relaxed_in": "r²SCAN+U (U = 3 eV on Cu)", "starting_structure": "a calculated one from the Materials Project"}, "values": {"sites": {"Ba": {"Vzz_1e21_V_per_m2": -7.24, "asymmetry": 0.8, "isotope": "137Ba", "quadrupole_coupling_size_MHz": 41.3, "highest_NQR_line_MHz": 22.8}, "Cu": {"Vzz_1e21_V_per_m2": 15.1, "asymmetry": 0.97, "Vzz_axis": "towards a neighbouring F", "isotope": "63Cu", "quadrupole_coupling_size_MHz": 80.2, "highest_NQR_line_MHz": 45.9}, "Sn": {"Vzz_1e21_V_per_m2": 7.17, "asymmetry": 0.57}, "F1": {"Vzz_1e21_V_per_m2": 13.6, "asymmetry": 0.05}, "F2": {"Vzz_1e21_V_per_m2": 10.8, "asymmetry": 0.11}, "F3": {"Vzz_1e21_V_per_m2": 10.4, "asymmetry": 0.59}, "F4": {"Vzz_1e21_V_per_m2": 12.0, "asymmetry": 0.17}, "F5": {"Vzz_1e21_V_per_m2": 8.99, "asymmetry": 0.32}, "F6": {"Vzz_1e21_V_per_m2": 10.0, "asymmetry": 0.37}, "F7": {"Vzz_1e21_V_per_m2": 8.95, "asymmetry": 0.22}}}, "ground_state": {"method": "r²SCAN+U", "program": "dft", "energy_above_hull_meV_per_atom": 65, "magnetic_order": "ferromagnetic", "kind_of_order_is_decided_in_this_method": false}, "notes_on_the_results": {"notes": ["By Löwdin's projections, Cu's d orbitals hold 9.16 electrons, and dxy + dx²−y² − (dxz + dyz)/2 − dz² is +0.72, with z along the axis of Vzz. These counts move charge from anions to cations, so they compare only between sites with like neighbours, and to about 0.03 electron. A positive imbalance makes Vzz more positive, but uneven p orbitals, which aren't counted, often outweigh it.", "Where the asymmetry is near 1, Vzz's sign and axis say little.", "The remaining notes are on the crystal's structure and ground state.", "The magnetic order is undecided, since the lowest states are too close to rank with confidence.", "The electrons with a U may settle in several states, and this is the lowest that a search found in this cell."]}, "run_times": {"this_property": ["r²SCAN+U single point with electric field gradients (38 atoms, 80 k-points, spin-polarised): 1.8 min on 16 vCPUs (AMD EPYC).", "r²SCAN+U single point (38 atoms, 80 k-points, spin-polarised): 2.2 min on 16 vCPUs (AMD EPYC).", "Together these used 65 vCPU-minutes."]}}